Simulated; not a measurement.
{"formula": "La8PtAu2", "space_group": "C2/m", "property": "plasma frequency and Fermi velocity", "method": {"name": "r²SCAN", "program": "The DFT code and BoltzTraP2 26.3.1", "known_error": "In our tests on 28 metals, its plasma frequencies missed the measured ones by 13% in the median and were mostly too high, most of all in the magnets Fe and FeSn, at 1.7 and 2.6 times the measured."}, "notes": ["BoltzTraP2 interpolated the bands from 1332 irreducible k-points. The sums over the Fermi surface are at 300 K, without spin–orbit coupling. The plasma frequency is Drude's, unscreened. All electrons are taken to have one mean free path λ, which isn't calculated. Correlations that make electrons heavier are left out."], "structure": {"cell": {"a": 19.336, "b": 5.26, "c": 7.059, "beta": 108.97}, "sites": [["La", "4i", 0.0899, 0, 0.4623], ["La", "4i", 0.1696, 0, 0.0126], ["La", "4i", 0.2966, 0, 0.6525], ["La", "4i", 0.4777, 0, 0.2022], ["Pt", "2a", 0, 0, 0], ["Au", "4i", 0.3296, 0, 0.2562]], "relaxed_in": "r²SCAN", "starting_structure": "a calculated one from the Alexandria database"}, "values": {"plasma_frequency_eV": 2.29, "rms_fermi_velocity_1e5_m_per_s": 2.8, "resistivity_times_mean_free_path_1e-16_ohm_m2": 27.9, "lowest_plasma_frequency_eV": 2.01, "highest_plasma_frequency_eV": 2.45, "resistivity_times_mean_free_path_along_best_axis_1e-16_ohm_m2": 24.9, "resistivity_times_mean_free_path_along_worst_axis_1e-16_ohm_m2": 34.4}, "ground_state": {"method": "r²SCAN", "program": "dft", "energy_above_hull_meV_per_atom": 38, "magnetic_order": "none"}, "notes_on_the_results": {"notes": ["The plasma frequency is 2.45 eV along b, 2.39 at 11° from c and 2.01 at 11° from the normal to the bc plane, with a root mean square of 2.29. On their own k-mesh, these sums have 0.79 states per eV and atom at the Fermi level.", "The resistivity times λ is 24.9 × 10⁻¹⁶ Ω m² along b, 26.0 at 12° from c and 34.4 at 12° from the normal to the bc plane, with a harmonic mean of 27.9."]}, "run_times": {"this_property": ["r²SCAN single point with band energies, 8 runs (11 atoms, 144 k-points): from 19 s (bands at 70 k-points) to 55 s (bands at 666 k-points) on 16 vCPUs (AMD EPYC), summing to 5.8 min.", "BoltzTraP2, band interpolation and Boltzmann transport, 4 runs (11 atoms, 9 bands): from 3 s (468 irreducible k-points) to 9 s (1,332 irreducible k-points) on 4 vCPUs (AMD EPYC), summing to 21 s.", "Together these used 95 vCPU-minutes."]}}